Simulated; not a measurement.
{"formula": "Sr2OBr2", "space_group": "Ibam", "property": "relaxed structure and formation energy", "method": {"name": "r²SCAN+rVV10", "program": "dft"}, "notes": ["A learned potential took the relaxation's first steps, and DFT finished it. No distortion of lower symmetry was looked for, except any that an order of spins or orbitals brings, so the crystal may be unstable against one.", "The hull is built from a list of measured and predicted phases of these elements, in the same method. Most of those were relaxed by a learned potential and then loosely by DFT, which in a few left the potential's cell as it was.", "The formation energy is relative to fcc Sr (ferromagnetic in r²SCAN+rVV10, unlike the real metal; the moments lower that metal by about 8 meV per Sr atom), O₂ molecules and solid Br₂.", "Our list of phases has no other structure of this formula, so none was compared.", "The gap in r²SCAN+rVV10 is typically 20 to 30% too narrow, by our tests."], "structure": {"cell": {"a": 7.07, "b": 12.084, "c": 6.296}, "sites": [["Sr", "8j", 0.187, 0.0946, 0], ["O", "4a", 0, 0, 0.25], ["Br", "8j", 0.1401, 0.3511, 0]], "relaxed_in": "r²SCAN+rVV10", "before_relaxation": {"source": "a calculated one, made by putting other elements into a structure from the Materials Project or the Crystallography Open Database and relaxing it with the learned potential PET-OMat", "space_group": "Ibam", "cell": {"a": 7.29, "b": 12.138, "c": 6.421}, "sites": [["Sr", "8j", 0.1856, 0.0926, 0], ["O", "4a", 0, 0, 0.25], ["Br", "8j", 0.1341, 0.3506, 0]]}}, "values": {"formation_energy_eV_per_atom": -2.699, "energy_above_hull_meV_per_atom": 17, "cohesive_energy_eV_per_atom": 4.64, "band_gap_eV": 3.92, "gap_is_direct": false, "least_direct_gap_eV": 3.95, "density_g_per_cm3": 4.34, "volume_Å3_per_atom": 26.89, "magnetic_order": "none", "dimensions_of_bonding": 3, "is_polar": false, "nearest_neighbours_Å": {"Sr–O": 2.35, "Sr–Br": 3.12}, "neighbours": {"Sr": "2 O at 2.35 Å (84° apart) and 5 Br at 3.12 to 3.44 Å [distorted SrO₂Br₅ pentagonal bipyramid; 1 more Br at 3.92 Å]", "O": "4 Sr at 2.35 Å", "Br": "5 Sr at 3.12 to 3.44 Å"}, "shortest_distances_of_other_pairs_Å": {"Sr–Sr": 3.49}, "lowest_mixture_of_other_formulas": [{"formula": "Sr4OBr6", "space_group": "P6_3mc", "share_of_atoms": 0.733, "formation_energy_eV_per_atom": -2.597, "structure_is_from": "the Materials Project"}, {"formula": "SrO", "space_group": "Fm-3m", "share_of_atoms": 0.267, "formation_energy_eV_per_atom": -3.043, "structure_is_from": "the Materials Project"}], "energy_above_that_mixture_meV_per_atom": 17}, "notes_on_the_results": {"notes": ["Through its 2 O and 5 Br, Sr shares faces with 2 Sr, edges with 6 Sr, and corners with 8 Sr.", "The relaxed crystal is itself among the listed phases, one built by analogy with a form of Ba₂OBr₂.", "No moments survive from a start with parallel spins.", "The band gap is indirect, from the zone-boundary point k = (0, 1, 0) to Γ. The least direct gap lies at Γ. Here k is in the reciprocal axes of the conventional cell."], "on_the_method": {"known_error": "On compounds with a large volume per atom in our tests, it missed measured formation enthalpies by 0.06 eV per atom and volumes by 1.7% on average. Its competing phases and elements may have used any of our builds. Put on one zero, their energies agreed within 0.13 meV per atom in nine of ten, but about one magnetic run in fifty ended in another state."}}, "run_times": {"relaxation_and_ground_state": ["The learned potential PET-MAD, first guess at the structure, which DFT may not use (10 atoms): 13 s on 4 vCPUs (Intel Xeon).", "r²SCAN+rVV10 single point, 2 runs (10 atoms): 10 s (32 k-points, spin-polarised) and 10 s (147 k-points) on 4 vCPUs.", "r²SCAN+rVV10 relaxation (10 atoms, 32 k-points, 5 steps): 13 s on 4 vCPUs (Intel Xeon).", "r²SCAN+rVV10 single point with band energies (10 atoms, 32 k-points, bands at 66 k-points): 5 s on 16 vCPUs (AMD EPYC).", "r²SCAN+rVV10 single point with band energies (10 atoms, 32 k-points, bands at 16 k-points): 8 s on 4 vCPUs (Intel Xeon).", "Together these used 4.9 vCPU-minutes."]}}